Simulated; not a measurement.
{"formula": "Al3O3(PO4)", "space_group": "R3m", "property": "band gap", "method": {"name": "HSE06, without phonons or spin–orbit coupling, but for the values that name the coupling", "program": "dft"}, "notes": ["Coordinates of k are in the reciprocal axes of the conventional cell."], "values": {"band_gap_eV": 7.41, "gap_type": "indirect", "valence_top_at": "zone-boundary point k = (0.5, 0, 0.5)", "conduction_bottom_at": "Γ", "least_direct_gap_eV": 7.49, "least_direct_gap_at": "Γ", "band_gap_with_spin_orbit_eV": 7.41}, "structure": {"cell": {"a": 7.701, "c": 6.509}, "sites": [["Al", "9b", 0.1272, 0.8728, 0], ["P", "3a", 0, 0, 0.5832], ["O", "3a", 0, 0, 0.8266], ["O", "9b", 0.2063, 0.7937, 0.7723], ["O", "9b", 0.2245, 0.7755, 0.188]], "relaxed_in": "r²SCAN", "starting_structure": "a calculated one, made by putting other elements into a structure from the Materials Project or the Crystallography Open Database and relaxing it with the learned potential PET-OMat"}, "ground_state": {"method": "r²SCAN", "program": "dft", "energy_above_hull_meV_per_atom": 18, "band_gap_eV": 6.28, "magnetic_order": "none"}, "notes_on_the_results": {"notes": ["Spin–orbit coupling doesn't change the gap in r²SCAN on this structure, and so is taken not to change HSE06's."], "on_the_method": {"known_error": "In our tests on 19 crystals other than halides to which it gave over 6 eV, HSE06 missed the measured gap, mostly an edge of absorption, by 0.65 eV on average, and was usually too narrow."}}, "run_times": {"this_property": ["HSE06 single point with band energies (11 atoms, 54 k-points, bands at 2 k-points): 12 s on 16 vCPUs (AMD EPYC).", "r²SCAN+SOC single point with band energies (11 atoms, 100 k-points, with a search for the band edges over many further k-points): 19 s on 16 vCPUs (AMD EPYC).", "Together these used 8.3 vCPU-minutes.", "Of these, the runs added for a study of the band edges with spin–orbit coupling (methods run: r²SCAN+SOC) used 5.1 vCPU-minutes.", "A calculation may also rest on runs that weren't added for it."]}}